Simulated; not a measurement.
{"formula": "SrCaRhGa", "space_group": "R3m", "property": "electric field gradients and quadrupole couplings", "method": {"name": "r²SCAN+rVV10", "program": "dft", "known_error": "In our tests on 74 crystals, 83 quadrupole couplings of various elements lay typically 10% from the measured ones, and within 25% four times in five, though small ones can be far off."}, "notes": ["The gradients are for atoms at rest. Vzz is the tensor's principal value of largest size. A coupling is the size of eQVzz/h, for the isotope's tabulated quadrupole moment Q (Stone, IAEA, INDC(NDS)-0833, 2021)."], "caution": "Some of these results are doubtful; see the notes after them.", "structure": {"cell": {"a": 4.249, "c": 23.137}, "sites": [["Sr", "3a", 0, 0, 0], ["Ca", "3a", 0, 0, 0.1739], ["Rh", "3a", 0, 0, 0.4252], ["Ga", "3a", 0, 0, 0.7594]], "relaxed_in": "r²SCAN+rVV10", "starting_structure": "a calculated one from the Alexandria database"}, "values": {"sites": {"Sr": {"Vzz_1e21_V_per_m2": -2.05, "asymmetry": 0.0, "isotope": "87Sr", "quadrupole_coupling_size_MHz": 15.2, "highest_NQR_line_MHz": 2.53}, "Ca": {"Vzz_1e21_V_per_m2": 0.01}, "Rh": {"Vzz_1e21_V_per_m2": 3.41, "asymmetry": 0.0}, "Ga": {"Vzz_1e21_V_per_m2": 10.8, "asymmetry": 0.0, "Vzz_axis": "along c", "isotope": "69Ga", "quadrupole_coupling_size_MHz": 44.6, "highest_NQR_line_MHz": 22.3}}}, "ground_state": {"method": "r²SCAN+rVV10", "program": "dft", "energy_above_hull_meV_per_atom": 60, "magnetic_order": "none"}, "notes_on_the_results": {"notes": ["By Löwdin's projections, Ga's p orbital along the axis of Vzz holds 0.80 electrons, and the two across it 0.78 each on average. These counts move charge from anions to cations, so they compare only between sites with like neighbours, and to about 0.03 electron. In our tests an imbalance of under 0.2 electron followed the gradient poorly.", "At Sr, Ca and Rh, a coarser mesh of k-points may change the gradient by up to a quarter, or by 0.04 × 10²¹ V/m² where it is small.", "At Ca the asymmetry comes out as 0.00, and 43Ca's coupling and highest NQR line as 0.011 and 0.002 MHz. Only Vzz is given as a value, and it shows only that the gradient is near zero, since in a metal so small a one may be mostly the k-mesh's noise."]}, "run_times": {"this_property": ["r²SCAN+rVV10 single point with electric field gradients, 2 runs (4 atoms): 14 s (4,000 k-points) and 24 s (8,788 k-points) on 16 vCPUs (AMD EPYC).", "r²SCAN+rVV10 single point (4 atoms, 2,048 k-points): 40 s on 4 vCPUs (AMD EPYC).", "Together these used 13 vCPU-minutes."]}}